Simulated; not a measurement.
{"formula": "AgScF4", "space_group": "P2_1/c", "property": "effective masses", "method": {"name": "r²SCAN without spin–orbit coupling or phonons, as the bare bands' conductivity masses, averaged over each edge's carriers at 300 K", "program": "The DFT code and BoltzTraP2 26.3.1", "known_error": "We have no test on bands as narrow as its holes', whose masses depend strongly on the functional, and whose real carriers often hop as small polarons, while in our tests the electrons' masses of 12 semiconductors were 8% off HSE06's."}, "notes": ["A carrier's mass is the harmonic mean over directions.", "The distance to the next band is the least at one k-point, among the states within 0.1 eV of the edge.", "A density-of-states mass gives the effective density of states at 300 K, and can lie under the conductivity mass where a band isn't parabolic.", "Coordinates of k are in the reciprocal axes of the conventional cell.", "The remaining notes are on the crystal's structure and ground state.", "r²SCAN puts Cu's and Ag's filled d levels too high, so such a compound's gap is typically 1 to 2 eV too narrow, and can close."], "values": {"electron_mass_mₑ": 0.65, "electron_masses_by_direction_mₑ": {"along b": 0.63, "at 13° from [101]": 0.64, "at 16° from [10−1]": 0.69}, "electron_density_of_states_mass_mₑ": 0.65, "effective_density_of_conduction_states_at_300_K_per_cm3": 1.3e+19, "conduction_bottom_at": "Γ", "distance_to_the_next_conduction_band_eV": 1.06, "hole_mass_mₑ": 4.4, "hole_masses_by_direction_mₑ": {"at 11° from the normal to the ab plane": 3.6, "along b": 3.8, "at 11° from a": 7.0}, "hole_density_of_states_mass_mₑ": 3.8, "effective_density_of_valence_states_at_300_K_per_cm3": 1.9e+20, "valence_top_at": "zone-boundary point k = (0.5, 0, 0)", "distance_to_the_next_valence_band_eV": 0.2}, "structure": {"cell": {"a": 5.922, "b": 5.215, "c": 5.621, "beta": 99.43}, "sites": [["Ag", "2a", 0, 0, 0], ["Sc", "2d", 0.5, 0, 0.5], ["F", "4e", 0.1905, 0.1427, 0.3977], ["F", "4e", 0.3977, 0.6933, 0.2807]], "relaxed_in": "r²SCAN", "starting_structure": "a calculated one from the Alexandria database"}, "ground_state": {"method": "r²SCAN", "program": "dft", "energy_above_hull_meV_per_atom": 25, "magnetic_order": "none"}, "run_times": {"this_property": ["r²SCAN single point with band energies, 5 runs (12 atoms, 54 k-points): from 8 s (bands at 102 k-points) to 13 s (bands at 293 k-points) on 16 vCPUs (AMD EPYC), summing to 48 s.", "BoltzTraP2, band interpolation and Boltzmann transport (12 atoms, 3 bands, 503 irreducible k-points): 6 s on 4 vCPUs (Intel Xeon).", "Together these used 13 vCPU-minutes."]}}